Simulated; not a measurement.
{"formula": "GeSi7O16", "space_group": "P3_121", "property": "a calculation that gave no result", "of": {"calculation": "a search for hops in a learned potential", "settings": {"ion": "O", "by": "interstitial"}}, "method": {"name": "a search for hops in a learned potential, for the crystal as relaxed in r²SCAN", "program": "UPET 0.3.1, and the DFT code"}, "notes": ["The remaining notes are on the crystal's structure and ground state.", "The gap in r²SCAN is typically 20 to 30% too narrow, by our tests."], "structure": {"cell": {"a": 9.863, "c": 10.869}, "sites": [["Ge", "3a", 0.2342, 0, "1/3"], ["Si", "3a", 0.7353, 0, "1/3"], ["Si", "3b", 0.236, 0, "5/6"], ["Si", "3b", 0.7286, 0, "5/6"], ["Si", "6c", 0.2319, 0.5015, 0.3364], ["Si", "6c", 0.2345, 0.501, 0.8372], ["O", "6c", 0.0569, 0.8515, 0.28], ["O", "6c", 0.0657, 0.3689, 0.7857], ["O", "6c", 0.0721, 0.3667, 0.2747], ["O", "6c", 0.0735, 0.8663, 0.7739], ["O", "6c", 0.1336, 0.7057, 0.6092], ["O", "6c", 0.1417, 0.7081, 0.1136], ["O", "6c", 0.2057, 0.6379, 0.3937], ["O", "6c", 0.2106, 0.6373, 0.8961]], "relaxed_in": "r²SCAN", "starting_structure": "an ordered model of a disordered alloy, made by putting other elements into a structure from the Materials Project or the Crystallography Open Database and relaxing it with the learned potential PET-OMat"}, "ground_state": {"method": "r²SCAN", "program": "dft", "energy_above_hull_meV_per_atom": 13, "magnetic_order": "none"}, "notes_on_the_results": {"notes": ["No barrier is given for interstitial O, since the search in the learned potential failed to reach the saddle of a hop that may decide the barrier, and a second search, in PET-OMat, gave no sound path either. So DFT had no sound path to calculate. The search ran in the learned potential PET-MAD, in a supercell of 72 atoms that repeats every 9.9 Å, with the crystal's lattice held. The interstitial and its saddles were then relaxed again in a cell of 216 atoms (14.7 Å), whose energies are given. The potential has no notion of charge. The interstitial can rest in several forms. Form A is at (0.02, 0.38, 0.22), with 1 Si at 1.65 Å and 1 O at 1.47 Å. Form B, which is 0.03 eV higher, is at (0.14, 0.13, 0.45), with 1 Si at 1.65 Å and 1 O at 1.48 Å. Form C, which is 0.01 eV higher, is at (0.13, 0.64, 0.05), with 1 Si at 1.65 Å and 1 O at 1.47 Å. Form D, which is 0.05 eV higher, is at (0.39, 0.01, 0.27), with 1 Ge at 1.77 Å and 1 O at 1.48 Å. Form F, which is 0.09 eV higher, is at (0.62, 0.14, 0.05), with 1 Si at 1.65 Å and 1 O at 1.48 Å. Form G, which is 0.13 eV higher, is at (0.51, 0.37, 0.22), with 1 Si at 1.65 Å and 1 O at 1.47 Å. Form H, which is 0.15 eV higher, is at (0.08, 0.62, 0.14), with 1 Si at 1.65 Å and 1 O at 1.48 Å. Form J, which is 0.16 eV higher, is at (0.53, 0.26, 0.29), with 1 Si at 1.66 Å and 1 O at 1.46 Å. Form M, which is 0.24 eV higher, is a pair of O atoms 1.45 Å apart that share one O3 site. Form N, which is 0.26 eV higher, is a pair of O atoms 1.49 Å apart that share one O1 site. Form P, which is 0.25 eV higher, is at (0.05, 0.42, 0.31), with 1 Si at 1.66 Å and 1 O at 1.48 Å. Form E is 0.05 eV higher, I is 0.17 eV higher, K is 0.17 eV higher, L is 0.24 eV higher and O is 0.24 eV higher. Energies are counted from the interstitial's lowest form. The interstitial's lowest hops are one from form G to form J, in which 2 atoms move together, by 0.88 and 0.87 Å, with its saddle at 0.24 eV (0.97 in the smaller cell); one from form M to form P, of 0.77 Å along ⟨−2 2 1⟩, at 0.27 eV; one from form A to form M, in which 2 atoms move together, by 1.03 and 0.77 Å, at 0.28 eV (0.96 in the smaller cell); one from form H to form N, in which 3 atoms move together, by 2.24, 0.81 and 0.76 Å, at 0.46 eV (1.73 in the smaller cell); one from form A to form P, in which 2 atoms move together, by 0.85 and 0.78 Å, at 0.59 eV in the smaller cell. A saddle that is given only for the smaller cell couldn't be followed into the larger. Of 160 candidate hops, 31 were followed to a saddle. As the potential relaxes them, without DFT, the hops that it followed to a saddle cross the crystal along c at 1.70 eV, which is at best an upper limit. That figure doesn't count as a value. Halfway along, and roughly relaxed by the potential in the smaller cell, 4 hops whose saddles weren't reached lie at 0.17 eV (though its saddle is probably over 0.23), 0.34 eV, 0.46 eV and 0.52 eV. The search broke down there, so that is no result. Their bands had their highest images at 11.35 eV, 37.50 eV, 18.62 eV and 2.33 eV when given up, which is no result either. The search was then repeated with PET-OMat as the potential. As the potential relaxes them, without DFT, the hops that it followed to a saddle cross the crystal in the (011) plane at 0.96 eV, which fails a check and may be far off. That figure doesn't count as a value. Halfway along, and roughly relaxed by the potential in the smaller cell, 4 hops whose saddles weren't reached lie at 0.26 eV, 0.34 eV, 0.43 eV and 0.44 eV. The search broke down there, so that is no result. Their bands had their highest images at 12.65 eV, 7.48 eV, 14.25 eV and 12.78 eV when given up, which is no result either. Every barrier, place, length and energy here, but the perfect crystal's, comes from structures that the learned potential relaxed and DFT didn't. Fixed settings of the search for hops, unless a run says otherwise: BFGS relaxes the defect's forms to 0.015 eV/Å or for 150 steps, whichever comes first. Each hop is first relaxed halfway along, in up to 5 of the roomiest ways past the atoms in between. Only hops that may bear on a barrier, and a few more, get a band, by one of those ways. Another way gets one only if its middle lies below that band's top, so a lower way can be missed. A band starts with 5 to 9 images between its ends, and has springs of 1 eV/Å² and the improved tangent. FIRE moves it to 0.3 eV/Å or for 25 steps, and then, with its top image climbing and looser limits for the others, to 0.04 eV/Å or for 80 steps. A band that passes a resting place is split there. A top image that hasn't settled is then moved on its own, by BFGS. A hop is given up if its ends relax to other places, if over 0.12 eV/Å is left on its top image, or if an atom jumps over 2.2 Å between images. In a larger cell BFGS relaxes each form and saddle to 0.01 eV/Å or for 110 steps, with a saddle kept from moving along its band. Any band still running 120 minutes into the search is stopped, and so is any relaxation at 180 minutes. Within one search, any second potential only recalculates the energies, with no atom moved, and its figures aren't given here."]}, "run_times": {"this_calculation": ["The learned potential PET-MAD, relaxations and nudged elastic bands for an interstitial's hops, then single points of the smaller cell in PET-OMat (73 atoms, at least 31 paths, minima and saddles relaxed again with 217 atoms): 2.1 h on 16 vCPUs (Intel Xeon).", "The learned potential PET-OMat, relaxations and nudged elastic bands for an interstitial's hops, then single points of the smaller cell in PET-MAD (73 atoms, at least 24 paths, minima and saddles relaxed again with 217 atoms): 2.1 h on 16 vCPUs (AMD EPYC).", "Together these used 67 vCPU-hours."]}}